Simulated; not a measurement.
{"formula": "Ta3Mn2Fe", "space_group": "P4/mmm", "property": "electric field gradients and quadrupole couplings", "method": {"name": "r²SCAN", "program": "dft", "known_error": "In our tests on 74 crystals, none a known magnet or with a U, 83 quadrupole couplings lay typically 10% from the measured ones, but small ones can be far off, and in four salts with nearly degenerate d orbitals Fe's Mössbauer splittings were mostly 1.6 to 3 times too large."}, "notes": ["The gradients are for atoms at rest. Vzz is the tensor's principal value of largest size. A coupling is the size of eQVzz/h, for the isotope's tabulated quadrupole moment Q (Stone, IAEA, INDC(NDS)-0833, 2021). A site's number counts its element's sites in the structure's order.", "Spin–orbit coupling is left out, which can move the gradients at and beside Ta. In our tests it moved some heavy elements' by next to nothing, and Bi's in Bi₂Se₃ by over half.", "The gradients are those of the magnetic state, whose order, uneven filling of the orbitals or slight distortion can give a site a gradient or an asymmetry that the structure's symmetry forbids. Where it makes a site's atoms differ, the largest is given. An NQR line leaves out the hyperfine field of that order, which would split it.", "The remaining notes are on the crystal's structure and ground state.", "r²SCAN puts the magnetic metals Cr, Fe and Co too low in energy beside many of their compounds, so one that has been made can seem unstable, most of all where that element is among its competing phases.", "r²SCAN can give a metal moments that are too large, or that the real one lacks, and can choose the wrong order."], "caution": "Some of these results are doubtful; see the notes after them.", "values": {"sites": {"Ta1": {"Vzz_1e21_V_per_m2": -0.52, "asymmetry": 0.0, "isotope": "181Ta", "quadrupole_coupling_size_MHz": 39.6, "highest_NQR_line_MHz": 8.49}, "Ta2": {"Vzz_1e21_V_per_m2": 2.69, "asymmetry": 0.0, "isotope": "181Ta", "quadrupole_coupling_size_MHz": 206, "highest_NQR_line_MHz": 44.1}, "Mn": {"Vzz_1e21_V_per_m2": -0.22, "asymmetry": 0.0, "Vzz_axis": "along c", "isotope": "55Mn", "quadrupole_coupling_size_MHz": 1.79, "highest_NQR_line_MHz": 0.536}, "Fe": {"Vzz_1e21_V_per_m2": -0.37, "asymmetry": 0.0}}}, "structure": {"cell": {"a": 3.053, "c": 9.123}, "sites": [["Ta", "1a", 0, 0, 0], ["Ta", "2g", 0, 0, 0.3325], ["Mn", "2h", 0.5, 0.5, 0.1671], ["Fe", "1d", 0.5, 0.5, 0.5]], "relaxed_in": "r²SCAN", "starting_structure": "a calculated one from the Alexandria database"}, "ground_state": {"method": "r²SCAN", "program": "dft", "energy_above_hull_meV_per_atom": 26, "magnetic_order": "ferromagnetic", "kind_of_order_is_decided_in_this_method": false}, "notes_on_the_results": {"notes": ["At Mn, a coarser mesh of k-points changes the gradient by 5%.", "By Löwdin's projections, Mn's d orbitals hold 5.98 electrons, and dxy + dx²−y² − (dxz + dyz)/2 − dz² is −0.02, with z along the axis of Vzz. These counts move charge from anions to cations, so they compare only between sites with like neighbours, and to about 0.03 electron. A positive imbalance makes Vzz more positive, but uneven p orbitals, which aren't counted, often outweigh it.", "At Ta1, Ta2 and Fe, a coarser mesh of k-points may change the gradient by up to a quarter, or by 0.04 × 10²¹ V/m² where it is small.", "The remaining notes are on the crystal's structure and ground state.", "The magnetic order is undecided, since the lowest states are too close to rank with confidence."]}, "run_times": {"this_property": ["r²SCAN single point with electric field gradients, 2 runs (6 atoms, spin-polarised): 32 s (2,250 k-points) and 45 s (4,704 k-points) on 16 vCPUs (AMD EPYC).", "r²SCAN single point (6 atoms, 1,024 k-points, spin-polarised): 64 s on 4 vCPUs (AMD EPYC).", "Together these used 25 vCPU-minutes."]}}